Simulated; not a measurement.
{"material": "amorphous Hf₀.₅Si₀.₅O₁.₂₂N₀.₅₂ on Si", "family": "amorphous insulators on silicon, germanium and other cubic channels", "design": {"channel": "Si", "host": "Si", "guest": "Hf", "share": 0.5, "nitrogen": 0.3}, "what": "one periodic stack of amorphous Hf₀.₅Si₀.₅O₁.₂₂N₀.₅₂ and Si(001), with two interfaces", "formula": "Hf23N28O66Si111", "method": "A stack is periodic, with two abrupt interfaces on Si(001), and has no native oxide, interlayer, hydrogen or fixed charge. The insulator has just enough extra anions to take the electrons of the faces' cut bonds. The insulator was melted and quenched between the faces by the learned potential PET-MAD, with every mass set to 25 u, under restraints that keep the channel whole, its back bonds free of anions, the anions apart and the film unpolarised. Then r²SCAN relaxed it for up to about eight steps at one k-point, with the channel's inner planes held, and lined up the two sides by the potentials at their atoms. The insulator's edges are medians over 6 cells of the glass alone, which PET-MAD quenched and r²SCAN relaxed. They are from PBE0 with 1/ε∞ of exact exchange, in one snapshot of PET-MAD's zero-point and 300 K vibrations. The channel's edges are HSE06's at r²SCAN's lattice, with the valence edge raised as spin–orbit coupling raises r²SCAN's. The code is our DFT code, but for the channel's lattice and spin–orbit shift and the glass's ε∞, which are VASP's.", "check_against_measurements": {"summary": "This method failed its check, against internal photoemission from one group on 12 channels and photoemission from seven groups on silicon. Between channels, a change in the insulator's conduction edge over the channel's valence edge was 0.68 eV off (root mean square), where 0.5 was allowed and predicting no change gives 0.70. A change of insulator was 0.69 eV off for electrons, against 0.64, and 0.87 for holes, against 0.92. Without silica, both were about twice as far off as predicting no change. Against internal photoemission, the conduction edges of insulators other than silica lay 0.5 eV too low on silicon, on average, and 0.5 eV too high on germanium. Barriers for holes were 0.7 eV too high on average, and Al₂O₃'s and HfO₂'s on silicon 0.9 to 2.3 eV too high. Nine of the alloy channels weren't compared, SiGe among them. The channel's gap, which the barrier for electrons subtracts, is unchecked, as are the density, the permittivity and the bonds.", "properties": {}}, "caveats": ["The potential feels no long-range field, and it sets where the ions near the interface end up, and so the interface's dipole. Melting eight pairs again in r²SCAN moved their mean barriers by up to 0.7 eV, and the standard errors leave that out.", "A stack has a gap if r²SCAN gives it over 0.3 eV at its one k-point. The others are averaged in, and the mean is unsound if they are the majority.", "By our own rule, a cell is partly crystallised if its cations' strongest Bragg peak is over half a perfect crystal's. Glassy ones have 0.15 to 0.4 of it, and some lie between.", "The hybrid's gaps of these glasses can miss those of real films by about 2 eV either way. Silica's is 9.9 eV against a measured 8.9 (Afanas'ev and Stesmans, 2000)."], "against_photoemission": "This very pair wasn't compared. In the check's Si₀.₅₇Hf₀.₄₃O₁.₂₆N₀.₄₉ on Si, the insulator's conduction edge over the channel's valence edge is 0.38 eV above one group's measured value, and the barrier for holes is 0.60 eV above one group's measured value. Nitrogen moves the valence edge, and this design may miss by another amount.", "this_stack": {"electron_barrier_ev": 0.92, "hole_barrier_ev": 3.451, "r2scan_gap_at_one_k_point_ev": 0.607}, "mean_of_all_stacks": {"electron_barrier_ev": 1.507, "hole_barrier_ev": 2.865, "percent_with_a_gap": 80.0}, "partly_crystallised": false, "strongest_bragg_peak_of_the_cations": 0.234, "mean_atom_of_the_channel_faces": {"bonds_to_insulator_anions": 2.0, "bonds_to_insulator_cations": 0.125, "bonds_along_the_face": 0.0, "share_with_under_four_bonds": 0.125}, "largest_force_left_ev_angstrom": 0.051, "quench_ps": 13.8, "structure_from_learned_potential": {"lattice_angstrom": [[10.88, 0.0, 0.0], [0.0, 10.88, 0.0], [0.0, 0.0, 31.504]], "sites_fractional": [["Si", 0.9579, 0.9427, 0.4407], ["Si", 0.2568, 0.2754, 0.4469], ["Si", 0.9734, 0.478, 0.4185], ["Si", 0.2741, 0.7608, 0.4269], ["Si", 0.4515, 0.9663, 0.4184], ["Si", 0.7641, 0.3084, 0.437], ["Si", 0.536, 0.5492, 0.4302], ["Si", 0.7379, 0.7392, 0.4264], ["Si", 0.1334, 0.365, 0.389], ["Si", 0.3556, 0.1359, 0.3899], ["Si", 0.1151, 0.8684, 0.392], ["Si", 0.3875, 0.6333, 0.3832], ["Si", 0.6209, 0.385, 0.3878], ["Si", 0.8705, 0.127, 0.402], ["Si", 0.622, 0.8756, 0.3859], ["Si", 0.8735, 0.6316, 0.3824], ["Si", 0.9956, 0.2419, 0.3494], ["Si", 0.242, 0.9976, 0.3472], ["Si", 0.0033, 0.753, 0.3432], ["Si", 0.2526, 0.4996, 0.3459], ["Si", 0.4969, 0.2481, 0.347], ["Si", 0.7542, 0.0083, 0.3489], ["Si", 0.5045, 0.7553, 0.3409], ["Si", 0.7477, 0.4986, 0.3431], ["Si", 0.125, 0.125, 0.3022], ["Si", 0.375, 0.375, 0.3022], ["Si", 0.125, 0.625, 0.3022], ["Si", 0.375, 0.875, 0.3022], ["Si", 0.625, 0.125, 0.3022], ["Si", 0.875, 0.375, 0.3022], ["Si", 0.625, 0.625, 0.3022], ["Si", 0.875, 0.875, 0.3022], ["Si", 0.0, 0.0, 0.259], ["Si", 0.25, 0.25, 0.259], ["Si", 0.0, 0.5, 0.259], ["Si", 0.25, 0.75, 0.259], ["Si", 0.5, 0.0, 0.259], ["Si", 0.75, 0.25, 0.259], ["Si", 0.5, 0.5, 0.259], ["Si", 0.75, 0.75, 0.259], ["Si", 0.125, 0.375, 0.2158], ["Si", 0.375, 0.125, 0.2158], ["Si", 0.125, 0.875, 0.2158], ["Si", 0.375, 0.625, 0.2158], ["Si", 0.625, 0.375, 0.2158], ["Si", 0.875, 0.125, 0.2158], ["Si", 0.625, 0.875, 0.2158], ["Si", 0.875, 0.625, 0.2158], ["Si", 0.0, 0.25, 0.1727], ["Si", 0.25, 0.0, 0.1727], ["Si", 0.0, 0.75, 0.1727], ["Si", 0.25, 0.5, 0.1727], ["Si", 0.5, 0.25, 0.1727], ["Si", 0.75, 0.0, 0.1727], ["Si", 0.5, 0.75, 0.1727], ["Si", 0.75, 0.5, 0.1727], ["Si", 0.125, 0.125, 0.1295], ["Si", 0.375, 0.375, 0.1295], ["Si", 0.125, 0.625, 0.1295], ["Si", 0.375, 0.875, 0.1295], ["Si", 0.625, 0.125, 0.1295], ["Si", 0.875, 0.375, 0.1295], ["Si", 0.625, 0.625, 0.1295], ["Si", 0.875, 0.875, 0.1295], ["Si", 0.0053, 0.9976, 0.0848], ["Si", 0.2471, 0.2527, 0.0857], ["Si", 0.0041, 0.4998, 0.0856], ["Si", 0.2485, 0.7505, 0.0837], ["Si", 0.5019, 0.001, 0.0865], ["Si", 0.7465, 0.2491, 0.0848], ["Si", 0.501, 0.5002, 0.0834], ["Si", 0.7527, 0.7467, 0.0862], ["Si", 0.1309, 0.3796, 0.0398], ["Si", 0.3655, 0.1195, 0.045], ["Si", 0.1206, 0.8705, 0.0376], ["Si", 0.3764, 0.6255, 0.0388], ["Si", 0.6245, 0.3742, 0.0387], ["Si", 0.8761, 0.1214, 0.0431], ["Si", 0.6357, 0.8797, 0.0442], ["Si", 0.8818, 0.6263, 0.0428], ["Si", 0.9802, 0.2693, 0.0025], ["Si", 0.2703, 0.9808, 0.9956], ["Si", 0.999, 0.7346, 0.9904], ["Si", 0.2229, 0.5327, 0.9928], ["Si", 0.4908, 0.2347, 0.0018], ["Si", 0.7903, 0.9643, 0.9984], ["Si", 0.4891, 0.7817, 0.0034], ["Si", 0.7827, 0.4808, 0.9993], ["O", 0.9416, 0.6606, 0.7556], ["Hf", 0.8547, 0.0577, 0.7553], ["O", 0.1223, 0.4168, 0.8097], ["O", 0.391, 0.8894, 0.99], ["Hf", 0.6154, 0.4931, 0.5948], ["Si", 0.6548, 0.2701, 0.876], ["Hf", 0.1271, 0.2083, 0.7247], ["N", 0.0285, 0.6211, 0.6622], ["N", 0.9384, 0.4794, 0.8696], ["Si", 0.8816, 0.8151, 0.5036], ["O", 0.0332, 0.198, 0.9603], ["Si", 0.6131, 0.6157, 0.9385], ["O", 0.3592, 0.2083, 0.6288], ["O", 0.0606, 0.2526, 0.8697], ["N", 0.2411, 0.7969, 0.6545], ["N", 0.8754, 0.4159, 0.454], ["Hf", 0.1817, 0.2228, 0.5395], ["O", 0.2944, 0.5612, 0.5321], ["O", 0.8592, 0.9986, 0.8152], ["Hf", 0.1023, 0.5665, 0.7193], ["Si", 0.3748, 0.4468, 0.731], ["Hf", 0.2425, 0.7719, 0.8189], ["O", 0.5167, 0.5096, 0.9507], ["O", 0.6478, 0.0584, 0.6023], ["O", 0.2268, 0.0427, 0.7016], ["Hf", 0.8786, 0.5154, 0.6407], ["Hf", 0.9992, 0.9538, 0.574], ["Hf", 0.772, 0.593, 0.7547], ["N", 0.5984, 0.1225, 0.8856], ["N", 0.8914, 0.8569, 0.9742], ["N", 0.9465, 0.153, 0.7016], ["O", 0.6043, 0.8907, 0.84], ["Si", 0.3572, 0.0648, 0.7883], ["Si", 0.3855, 0.7999, 0.6295], ["Hf", 0.86, 0.6142, 0.9043], ["N", 0.6627, 0.6217, 0.454], ["O", 0.9537, 0.903, 0.7395], ["O", 0.5799, 0.1323, 0.9784], ["N", 0.187, 0.6319, 0.8599], ["Hf", 0.2636, 0.0639, 0.6353], ["O", 0.2936, 0.9333, 0.7798], ["O", 0.0549, 0.8032, 0.5996], ["O", 0.0062, 0.9131, 0.493], ["N", 0.567, 0.1029, 0.6801], ["Si", 0.6624, 0.1304, 0.936], ["O", 0.3714, 0.7417, 0.5817], ["O", 0.2434, 0.1626, 0.7877], ["Si", 0.6601, 0.1901, 0.5786], ["Si", 0.9792, 0.1852, 0.6502], ["Hf", 0.5146, 0.5663, 0.8312], ["O", 0.4071, 0.5809, 0.8818], ["O", 0.763, 0.2694, 0.842], ["O", 0.6592, 0.8706, 0.6531], ["O", 0.4889, 0.7086, 0.6508], ["O", 0.5706, 0.1856, 0.5379], ["Si", 0.6022, 0.0993, 0.7325], ["Hf", 0.2669, 0.8645, 0.7171], ["N", 0.6178, 0.3134, 0.6113], ["Si", 0.1282, 0.7057, 0.6309], ["O", 0.2798, 0.3261, 0.7344], ["Si", 0.6305, 0.7272, 0.666], ["O", 0.4377, 0.5095, 0.4695], ["O", 0.0225, 0.8254, 0.8175], ["N", 0.8244, 0.8125, 0.8763], ["O", 0.5645, 0.7415, 0.9603], ["Hf", 0.5018, 0.2694, 0.6588], ["O", 0.1964, 0.5959, 0.6044], ["O", 0.7087, 0.2731, 0.9252], ["N", 0.2368, 0.0132, 0.9417], ["O", 0.9724, 0.2113, 0.7755], ["O", 0.6005, 0.4836, 0.5326], ["N", 0.369, 0.8688, 0.4451], ["Si", 0.8637, 0.9132, 0.9244], ["O", 0.1705, 0.0613, 0.575], ["N", 0.7196, 0.1975, 0.7418], ["O", 0.0456, 0.3893, 0.7195], ["O", 0.5525, 0.3797, 0.8677], ["O", 0.13, 0.2037, 0.6555], ["N", 0.6758, 0.6799, 0.8052], ["O", 0.8374, 0.428, 0.7786], ["N", 0.9765, 0.9788, 0.8931], ["O", 0.024, 0.3023, 0.5549], ["Hf", 0.1225, 0.4576, 0.8764], ["N", 0.2426, 0.5077, 0.9359], ["O", 0.2193, 0.412, 0.4714], ["Si", 0.9274, 0.9093, 0.8478], ["O", 0.4517, 0.9282, 0.9021], ["O", 0.4337, 0.5112, 0.5986], ["O", 0.4031, 0.2845, 0.9629], ["N", 0.8292, 0.8468, 0.4533], ["N", 0.9151, 0.3229, 0.6341], ["O", 0.9535, 0.0691, 0.6182], ["N", 0.6434, 0.6468, 0.8852], ["Hf", 0.5707, 0.808, 0.7638], ["O", 0.3379, 0.3041, 0.5421], ["Si", 0.0123, 0.7925, 0.7656], ["N", 0.4207, 0.4629, 0.7836], ["O", 0.2262, 0.6545, 0.4608], ["Si", 0.5752, 0.9921, 0.6414], ["O", 0.4831, 0.4105, 0.6982], ["O", 0.6676, 0.9673, 0.7495], ["O", 0.2403, 0.9017, 0.8637], ["Si", 0.5235, 0.0015, 0.8655], ["N", 0.7517, 0.5592, 0.9534], ["O", 0.8023, 0.4824, 0.6987], ["Hf", 0.4101, 0.403, 0.9174], ["O", 0.4401, 0.8359, 0.7224], ["O", 0.4058, 0.2698, 0.4575], ["N", 0.6592, 0.7019, 0.7184], ["O", 0.2816, 0.5522, 0.7128], ["O", 0.2942, 0.7626, 0.9279], ["O", 0.4245, 0.7228, 0.8079], ["N", 0.4246, 0.951, 0.6296], ["Si", 0.2923, 0.5372, 0.4826], ["Hf", 0.7697, 0.5132, 0.5023], ["Hf", 0.8572, 0.3184, 0.7258], ["Si", 0.2786, 0.6346, 0.9039], ["Si", 0.8919, 0.3283, 0.579], ["O", 0.8481, 0.8816, 0.5481], ["O", 0.7075, 0.6231, 0.6355], ["O", 0.426, 0.0628, 0.8332], ["Si", 0.327, 0.598, 0.5797], ["O", 0.1242, 0.6413, 0.997], ["O", 0.6783, 0.3314, 0.4796], ["O", 0.8868, 0.3767, 0.9857], ["O", 0.2921, 0.3495, 0.8682], ["O", 0.874, 0.6669, 0.5075], ["Hf", 0.2838, 0.3411, 0.8053], ["N", 0.8254, 0.4727, 0.5734], ["O", 0.9902, 0.6825, 0.9385], ["N", 0.757, 0.012, 0.9453], ["O", 0.4665, 0.1084, 0.7562], ["O", 0.1793, 0.1828, 0.4785], ["Hf", 0.4956, 0.3251, 0.5092], ["Si", 0.6849, 0.7644, 0.8536], ["Hf", 0.094, 0.1157, 0.9115], ["O", 0.8017, 0.2156, 0.563], ["Si", 0.3054, 0.9045, 0.9106], ["Hf", 0.9263, 0.33, 0.8279], ["N", 0.1575, 0.744, 0.7543]]}, "structure_after_r2scan": {"lattice_angstrom": [[10.88, 0.0, 0.0], [0.0, 10.88, 0.0], [0.0, 0.0, 31.504]], "sites_fractional": [["Si", 0.9561, 0.9425, 0.4416], ["Si", 0.2574, 0.2639, 0.4449], ["Si", 0.9714, 0.4819, 0.418], ["Si", 0.2714, 0.7563, 0.4286], ["Si", 0.4465, 0.96, 0.4212], ["Si", 0.7642, 0.3065, 0.4375], ["Si", 0.5311, 0.5475, 0.4303], ["Si", 0.7353, 0.7409, 0.4273], ["Si", 0.1356, 0.37, 0.3912], ["Si", 0.3548, 0.1309, 0.3909], ["Si", 0.113, 0.8659, 0.3934], ["Si", 0.3857, 0.6345, 0.3834], ["Si", 0.6189, 0.3827, 0.389], ["Si", 0.8712, 0.1269, 0.4031], ["Si", 0.6192, 0.8768, 0.3873], ["Si", 0.8705, 0.6353, 0.3826], ["Si", 0.9978, 0.2444, 0.3501], ["Si", 0.2411, 0.9949, 0.3474], ["Si", 0.0029, 0.7529, 0.3432], ["Si", 0.2532, 0.4999, 0.3458], ["Si", 0.495, 0.2465, 0.3471], ["Si", 0.7538, 0.0069, 0.3492], ["Si", 0.5043, 0.7558, 0.3412], ["Si", 0.746, 0.497, 0.3437], ["Si", 0.125, 0.125, 0.3022], ["Si", 0.375, 0.375, 0.3022], ["Si", 0.125, 0.625, 0.3022], ["Si", 0.375, 0.875, 0.3022], ["Si", 0.625, 0.125, 0.3022], ["Si", 0.875, 0.375, 0.3022], ["Si", 0.625, 0.625, 0.3022], ["Si", 0.875, 0.875, 0.3022], ["Si", 0.0, 0.0, 0.259], ["Si", 0.25, 0.25, 0.259], ["Si", 0.0, 0.5, 0.259], ["Si", 0.25, 0.75, 0.259], ["Si", 0.5, 0.0, 0.259], ["Si", 0.75, 0.25, 0.259], ["Si", 0.5, 0.5, 0.259], ["Si", 0.75, 0.75, 0.259], ["Si", 0.125, 0.375, 0.2158], ["Si", 0.375, 0.125, 0.2158], ["Si", 0.125, 0.875, 0.2158], ["Si", 0.375, 0.625, 0.2158], ["Si", 0.625, 0.375, 0.2158], ["Si", 0.875, 0.125, 0.2158], ["Si", 0.625, 0.875, 0.2158], ["Si", 0.875, 0.625, 0.2158], ["Si", 0.0, 0.25, 0.1727], ["Si", 0.25, 0.0, 0.1727], ["Si", 0.0, 0.75, 0.1727], ["Si", 0.25, 0.5, 0.1727], ["Si", 0.5, 0.25, 0.1727], ["Si", 0.75, 0.0, 0.1727], ["Si", 0.5, 0.75, 0.1727], ["Si", 0.75, 0.5, 0.1727], ["Si", 0.125, 0.125, 0.1295], ["Si", 0.375, 0.375, 0.1295], ["Si", 0.125, 0.625, 0.1295], ["Si", 0.375, 0.875, 0.1295], ["Si", 0.625, 0.125, 0.1295], ["Si", 0.875, 0.375, 0.1295], ["Si", 0.625, 0.625, 0.1295], ["Si", 0.875, 0.875, 0.1295], ["Si", 0.005, 0.9975, 0.0856], ["Si", 0.2473, 0.2524, 0.0866], ["Si", 0.0039, 0.4989, 0.0863], ["Si", 0.2485, 0.7501, 0.0843], ["Si", 0.5018, 0.0007, 0.0873], ["Si", 0.7454, 0.2492, 0.0855], ["Si", 0.501, 0.4996, 0.0842], ["Si", 0.7529, 0.746, 0.087], ["Si", 0.1297, 0.3764, 0.0406], ["Si", 0.3645, 0.1189, 0.0463], ["Si", 0.1184, 0.8696, 0.0387], ["Si", 0.3753, 0.6232, 0.04], ["Si", 0.6233, 0.3737, 0.0394], ["Si", 0.8731, 0.1194, 0.0444], ["Si", 0.634, 0.8778, 0.0455], ["Si", 0.879, 0.6235, 0.0439], ["Si", 0.9781, 0.266, 0.0047], ["Si", 0.2693, 0.979, 0.9988], ["Si", 0.9963, 0.7334, 0.9934], ["Si", 0.22, 0.5312, 0.9953], ["Si", 0.4913, 0.2325, 0.0042], ["Si", 0.7874, 0.9627, 0.0007], ["Si", 0.487, 0.7792, 0.0055], ["Si", 0.7818, 0.4778, 0.0012], ["O", 0.9366, 0.6631, 0.7577], ["Hf", 0.8546, 0.0598, 0.7575], ["O", 0.1195, 0.4169, 0.813], ["O", 0.389, 0.8869, 0.9926], ["Hf", 0.6176, 0.4958, 0.5948], ["Si", 0.6515, 0.2685, 0.8785], ["Hf", 0.1258, 0.2103, 0.727], ["N", 0.026, 0.6252, 0.6635], ["N", 0.9359, 0.478, 0.8723], ["Si", 0.8809, 0.8169, 0.5052], ["O", 0.0315, 0.1924, 0.9625], ["Si", 0.6106, 0.6137, 0.9406], ["O", 0.3594, 0.2146, 0.6342], ["O", 0.0561, 0.2514, 0.8725], ["N", 0.2381, 0.7941, 0.6581], ["N", 0.8726, 0.4188, 0.4531], ["Hf", 0.1816, 0.2403, 0.5361], ["O", 0.2989, 0.5682, 0.5333], ["O", 0.8605, 0.0015, 0.8177], ["Hf", 0.1006, 0.5693, 0.7204], ["Si", 0.373, 0.4462, 0.7346], ["Hf", 0.2374, 0.7708, 0.8215], ["O", 0.515, 0.5069, 0.953], ["O", 0.6399, 0.0638, 0.6056], ["O", 0.2226, 0.0452, 0.7035], ["Hf", 0.875, 0.5185, 0.6429], ["Hf", 0.0046, 0.9603, 0.5737], ["Hf", 0.7691, 0.5927, 0.7571], ["N", 0.5963, 0.1203, 0.8882], ["N", 0.8894, 0.8553, 0.9769], ["N", 0.9444, 0.1551, 0.7039], ["O", 0.5991, 0.8903, 0.8427], ["Si", 0.3533, 0.0645, 0.7913], ["Si", 0.3809, 0.8038, 0.6327], ["Hf", 0.8566, 0.6143, 0.9063], ["N", 0.6578, 0.6225, 0.4547], ["O", 0.9522, 0.905, 0.742], ["O", 0.5802, 0.1291, 0.9811], ["N", 0.1851, 0.632, 0.8627], ["Hf", 0.2587, 0.0743, 0.6358], ["O", 0.2892, 0.9339, 0.7827], ["O", 0.0612, 0.8113, 0.6006], ["O", 0.0065, 0.9129, 0.4943], ["N", 0.5659, 0.1058, 0.6838], ["Si", 0.6611, 0.1285, 0.9384], ["O", 0.3678, 0.7486, 0.5847], ["O", 0.2389, 0.1616, 0.7904], ["Si", 0.6572, 0.1935, 0.5809], ["Si", 0.9768, 0.1863, 0.6523], ["Hf", 0.5097, 0.5687, 0.8336], ["O", 0.4053, 0.5803, 0.8846], ["O", 0.7615, 0.2688, 0.845], ["O", 0.6542, 0.8739, 0.6561], ["O", 0.4833, 0.7129, 0.6546], ["O", 0.5723, 0.1877, 0.5394], ["Si", 0.6005, 0.101, 0.7361], ["Hf", 0.2638, 0.8684, 0.719], ["N", 0.6152, 0.3173, 0.6135], ["Si", 0.1273, 0.7084, 0.632], ["O", 0.2801, 0.3241, 0.7372], ["Si", 0.6258, 0.7297, 0.6685], ["O", 0.4334, 0.5059, 0.4701], ["O", 0.0192, 0.824, 0.8197], ["N", 0.8217, 0.8127, 0.878], ["O", 0.561, 0.7392, 0.9623], ["Hf", 0.5048, 0.2737, 0.6623], ["O", 0.1962, 0.5984, 0.6057], ["O", 0.7047, 0.2718, 0.9278], ["N", 0.2333, 0.0105, 0.9448], ["O", 0.971, 0.2116, 0.7774], ["O", 0.6002, 0.4846, 0.5332], ["N", 0.3649, 0.8633, 0.4488], ["Si", 0.8625, 0.9111, 0.9272], ["O", 0.1699, 0.0771, 0.5752], ["N", 0.7181, 0.199, 0.7454], ["O", 0.0446, 0.3932, 0.7225], ["O", 0.5492, 0.3774, 0.8702], ["O", 0.1272, 0.2081, 0.6587], ["N", 0.6738, 0.6811, 0.8075], ["O", 0.8351, 0.4285, 0.781], ["N", 0.976, 0.9755, 0.8958], ["O", 0.0209, 0.3095, 0.557], ["Hf", 0.1188, 0.4576, 0.8795], ["N", 0.2413, 0.506, 0.9386], ["O", 0.2161, 0.4007, 0.4803], ["Si", 0.9253, 0.9096, 0.8502], ["O", 0.4481, 0.9272, 0.9051], ["O", 0.4364, 0.5204, 0.6007], ["O", 0.4042, 0.2812, 0.9647], ["N", 0.827, 0.8477, 0.4552], ["N", 0.9138, 0.3248, 0.6372], ["O", 0.9573, 0.0684, 0.6205], ["N", 0.6401, 0.6463, 0.8875], ["Hf", 0.5686, 0.8096, 0.766], ["O", 0.3441, 0.3028, 0.5457], ["Si", 0.0102, 0.7931, 0.7676], ["N", 0.4157, 0.4619, 0.7874], ["O", 0.2212, 0.6443, 0.4607], ["Si", 0.5697, 0.9956, 0.6447], ["O", 0.484, 0.4122, 0.7025], ["O", 0.6652, 0.9687, 0.7529], ["O", 0.2369, 0.8996, 0.8665], ["Si", 0.5184, 0.0007, 0.8684], ["N", 0.7498, 0.5585, 0.9556], ["O", 0.7992, 0.4839, 0.7012], ["Hf", 0.4087, 0.4006, 0.9199], ["O", 0.4367, 0.8404, 0.7262], ["O", 0.4048, 0.2678, 0.4595], ["N", 0.6559, 0.7034, 0.721], ["O", 0.2789, 0.5504, 0.7161], ["O", 0.2919, 0.7606, 0.9309], ["O", 0.4195, 0.7216, 0.8106], ["N", 0.4181, 0.9553, 0.6346], ["Si", 0.2878, 0.5309, 0.4846], ["Hf", 0.7638, 0.5171, 0.4996], ["Hf", 0.8546, 0.3198, 0.7275], ["Si", 0.2766, 0.633, 0.9066], ["Si", 0.8904, 0.3319, 0.5817], ["O", 0.8521, 0.8847, 0.5501], ["O", 0.7027, 0.6266, 0.6382], ["O", 0.4185, 0.0634, 0.837], ["Si", 0.3278, 0.6038, 0.5811], ["O", 0.1233, 0.6411, 0.9985], ["O", 0.679, 0.3321, 0.4805], ["O", 0.8859, 0.374, 0.9872], ["O", 0.2889, 0.3453, 0.8712], ["O", 0.8696, 0.6685, 0.5097], ["Hf", 0.2798, 0.339, 0.8088], ["N", 0.8212, 0.4752, 0.5786], ["O", 0.9853, 0.6797, 0.941], ["N", 0.7566, 0.0114, 0.9475], ["O", 0.4652, 0.1089, 0.7605], ["O", 0.1788, 0.1747, 0.4782], ["Hf", 0.4958, 0.3253, 0.5095], ["Si", 0.6816, 0.7638, 0.8559], ["Hf", 0.0931, 0.1129, 0.9137], ["O", 0.8005, 0.2174, 0.567], ["Si", 0.3017, 0.9026, 0.9135], ["Hf", 0.9241, 0.3299, 0.8305], ["N", 0.1547, 0.7447, 0.7564]]}, "definitions": "The barrier for holes is the channel's valence edge less the insulator's, and that for electrons is the insulator's conduction edge less the channel's. By our own rule, the glass's valence edge passes over one filled level for every 20 anions, which in oxides usually puts it 0.2 to 0.7 eV under the highest, and with nitrogen can put it further. Its conduction edge passes over up to as many empty levels that are spread over fewer than ten atoms.", "run_times": ["r²SCAN and HSE06 on the channel's crystal in our DFT code (8 atoms): 26 s on 16 vCPUs (Intel Xeon).", "melt, quench and vibrations of the glass with PET-MAD, 6 runs (115 atoms): 854 to 1,051 s each on 4 vCPUs (Intel Xeon).", "r²SCAN relaxation of the glass in our DFT code, 6 runs (115 atoms): 236 to 653 s each on 16 vCPUs (AMD EPYC, Intel Xeon).", "levels of the glass in our DFT code, once with HSE06 and twice with dielectric-dependent PBE0, 6 runs (115 atoms): 371 to 862 s each on 16 vCPUs (AMD EPYC, Intel Xeon).", "melt and quench of the insulator on the channel with PET-MAD, 10 runs (228 atoms): 1,115 to 1,429 s each on 16 vCPUs (AMD EPYC).", "r²SCAN relaxation of the stack in our DFT code, 10 runs (228 atoms): 126 to 546 s each on 16 vCPUs (AMD EPYC, Intel Xeon)."]}